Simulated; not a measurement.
{"formula": "V13Mo2", "space_group": "P-1", "property": "electric field gradients and quadrupole couplings", "method": {"name": "r²SCAN", "program": "dft", "known_error": "In our tests on 74 crystals, none a known magnet or with a U, 83 quadrupole couplings lay typically 10% from the measured ones, but small ones can be far off, and in four salts with nearly degenerate d orbitals Fe's Mössbauer splittings were mostly 1.6 to 3 times too large."}, "notes": ["The gradients are for atoms at rest. Vzz is the tensor's principal value of largest size. A coupling is the size of eQVzz/h, for the isotope's tabulated quadrupole moment Q (Stone, IAEA, INDC(NDS)-0833, 2021). A site's number counts its element's sites in the structure's order.", "The gradients are those of the magnetic state, whose order, uneven filling of the orbitals or slight distortion can give a site a gradient or an asymmetry that the structure's symmetry forbids. Where it makes a site's atoms differ, the largest is given. An NQR line leaves out the hyperfine field of that order, which would split it.", "The remaining notes are on the crystal's structure and ground state.", "r²SCAN can give a metal moments that are too large, or that the real one lacks, and can choose the wrong order."], "caution": "Some of these results are doubtful; see the notes after them.", "structure": {"cell": {"a": 4.984, "b": 6.786, "c": 6.78, "alpha": 65.67, "beta": 81.35, "gamma": 81.68}, "sites": [["V", "1a", 0, 0, 0], ["V", "2i", 0.0674, 0.7367, 0.3999], ["V", "2i", 0.2025, 0.1993, 0.2003], ["V", "2i", 0.2668, 0.941, 0.5988], ["V", "2i", 0.3262, 0.6673, 0.9963], ["V", "2i", 0.4083, 0.3975, 0.397], ["V", "2i", 0.4723, 0.1347, 0.8016], ["Mo", "2i", 0.1344, 0.4656, 0.7951]], "relaxed_in": "r²SCAN", "starting_structure": "a guess, made by putting other elements into another crystal's structure, and relaxing or resizing it with learned potentials"}, "values": {"sites": {"V1": {"Vzz_1e21_V_per_m2": 0.51, "asymmetry": 0.84, "Vzz_axis": "at 65° to its shortest bond (to V)", "isotope": "51V", "quadrupole_coupling_size_MHz": 0.635, "highest_NQR_line_MHz": 0.126}, "V2": {"Vzz_1e21_V_per_m2": -0.71, "asymmetry": 0.7, "Vzz_axis": "at 84° to its shortest bond (to V)", "isotope": "51V", "quadrupole_coupling_size_MHz": 0.89, "highest_NQR_line_MHz": 0.181}, "V3": {"Vzz_1e21_V_per_m2": 0.41, "asymmetry": 0.65, "Vzz_axis": "at 77° to its shortest bond (to V)", "isotope": "51V", "quadrupole_coupling_size_MHz": 0.511, "highest_NQR_line_MHz": 0.105}, "V4": {"Vzz_1e21_V_per_m2": -0.6, "asymmetry": 0.36, "Vzz_axis": "towards a neighbouring V", "isotope": "51V", "quadrupole_coupling_size_MHz": 0.749, "highest_NQR_line_MHz": 0.158}, "V5": {"Vzz_1e21_V_per_m2": -0.66, "asymmetry": 0.23, "Vzz_axis": "along its bonds to Mo and V", "isotope": "51V", "quadrupole_coupling_size_MHz": 0.826, "highest_NQR_line_MHz": 0.176}, "V6": {"Vzz_1e21_V_per_m2": -0.53, "asymmetry": 0.62, "Vzz_axis": "at 76° to its shortest bond (to Mo)", "isotope": "51V", "quadrupole_coupling_size_MHz": 0.661, "highest_NQR_line_MHz": 0.136}, "V7": {"Vzz_1e21_V_per_m2": 0.53, "asymmetry": 0.79, "Vzz_axis": "at 27° to its shortest bond (to V)", "isotope": "51V", "quadrupole_coupling_size_MHz": 0.661, "highest_NQR_line_MHz": 0.132}, "Mo": {"Vzz_1e21_V_per_m2": 2.7, "asymmetry": 0.72, "isotope": "95Mo", "quadrupole_coupling_size_MHz": 1.44, "highest_NQR_line_MHz": 0.398}}}, "ground_state": {"method": "r²SCAN", "program": "dft", "energy_above_hull_meV_per_atom": 5, "magnetic_order": "ferrimagnetic", "kind_of_order_is_decided_in_this_method": false}, "notes_on_the_results": {"notes": ["At V1, a coarser mesh of k-points changes the gradient by 6%.", "At V3, a coarser mesh of k-points changes the gradient by 6%.", "At V4, a coarser mesh of k-points changes the gradient by 5%.", "At V6, a coarser mesh of k-points changes the gradient by 6%.", "At V7, a coarser mesh of k-points changes the gradient by 5%.", "By Löwdin's projections, V2's d orbitals hold 4.00 electrons, and dxy + dx²−y² − (dxz + dyz)/2 − dz² is +0.02, with z along the axis of Vzz; V4's d orbitals hold 4.01 electrons, and dxy + dx²−y² − (dxz + dyz)/2 − dz² is +0.03, with z along the axis of Vzz; V5's d orbitals hold 3.99 electrons, and dxy + dx²−y² − (dxz + dyz)/2 − dz² is +0.01, with z along the axis of Vzz. These counts move charge from anions to cations, so they compare only between sites with like neighbours, and to about 0.03 electron. A positive imbalance makes Vzz more positive, but uneven p orbitals, which aren't counted, often outweigh it.", "At Mo, a coarser mesh of k-points may change the gradient by up to a quarter, or by 0.04 × 10²¹ V/m² where it is small.", "Where the asymmetry is near 1, Vzz's sign and axis say little.", "The remaining notes are on the crystal's structure and ground state.", "The magnetic order is undecided, since the lowest states are too close to rank with confidence."]}, "run_times": {"this_property": ["r²SCAN single point with electric field gradients, 2 runs (15 atoms, spin-polarised): 5.1 min (480 k-points) and 9.5 min (936 k-points) on 16 vCPUs (Intel Xeon).", "r²SCAN single point (15 atoms, 448 k-points, spin-polarised): 6.4 min on 16 vCPUs (Intel Xeon).", "Together these used 5.6 vCPU-hours."]}}